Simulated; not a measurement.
{"material": "amorphous SiO₂/largely crystalline HfO₂ with an oxide layer of 75% Ga and 25% Al", "family": "dipole layers between amorphous silica and largely crystalline hafnia", "design": {"dopant": "Al", "codopant": "Ga", "share": 75}, "added_cations_1e14_per_cm2": {"Al": 1.81, "Ga": 5.44}, "method": "Learned potentials made this structure. NEP89 quenched the two films, and PET-MAD relaxed them, and then, with every mass set to 25 u, melted the middle of the stack at 5000 K, held it at 3200 K for 4.5 ps, cooled it to 1400 K in 9 ps and then to 100 K, and relaxed it. r²SCAN at 500 eV (PAW, Γ point, dipole correction) then relaxed it for up to 12 steps, towards 0.12 eV/Å. Atoms tagged 0 stayed where the potentials put them, and those tagged 2 moved as one body. The undoped stacks' and crystalline oxides' values were calculated beforehand in the DFT code, with the same PAW files. A threshold shift is the vacuum step of a blank, which is the same stack with a layer of HfO₂, less this stack's.", "check_against_measurements": "This method missed its check: for six elements, differences between mean shifts were 0.32 V off, where 0.25 was allowed and predicting no change gives 0.44. That supports a large change's direction, and not its size. The other quantities are unchecked. Measured with Al alone, in other stacks: +40 mV for each 10¹⁴/cm² (Suarez-Segovia et al., IEEE Electron Device Letters), and +0.12 V for 0.56 nm of its oxide (Zheng et al., IEEE Transactions on Electron Devices, 2022). No measured shift was compared for Ga.", "limits": "There is no silicon channel, gate metal or fixed charge, and the layer was put at the interface by hand. The potentials have no explicit long-range electrostatics. PET-MAD's energies favour large dipoles more than r²SCAN's do, so it probably exaggerates differences between layers. The slab's free faces can set its gap. The melt's height is fixed by an assumed volume for each oxide, which the added thickness mostly repeats.", "note": "This is one small glass. Its step scatters from glass to glass by 0.6 to 1.2 V, depending on the layer, so only the mean of many is a prediction. A state's shares are as the DFT code divides it among the atoms, and another division would give other shares.", "zero_of_the_shifts": "The blank only adds HfO₂ to HfO₂, which should shift nothing, yet its vacuum step lies 0.26 ± 0.05 V from that of the stack with no layer, for an unknown cause. So the zero of these shifts is unsure by about that much, and those from the blank were mostly more negative than the measured ones.", "threshold_shift_of_all_cells_V": {"mean": 0.098, "standard_error": 0.073, "cells": 128, "mean_from_the_stack_with_no_layer": 0.363}, "r2SCAN": {"vacuum_step_hafnia_less_silica_eV": -1.502, "slab_gap_eV": 4.008, "highest_filled_state_shares": {"O": 0.95, "Si": 0.0, "Hf": 0.03, "Ga": 0.02, "Al": 0.0}, "lowest_empty_state_shares": {"O": 0.56, "Si": 0.02, "Hf": 0.15, "Ga": 0.25, "Al": 0.02}, "threshold_shift_V": -0.138, "largest_force_left_eV_per_angstrom": 0.1, "dopants": {"Al": {"effective_coordination_number": 3.88, "oxygen_bond_angstrom": 1.763, "share_of_its_oxygens_on_Si": 0.25, "share_of_its_oxygens_on_Hf": 0.75}, "Ga": {"effective_coordination_number": 3.94, "oxygen_bond_angstrom": 1.851, "share_of_its_oxygens_on_Si": 0.05, "share_of_its_oxygens_on_Hf": 0.86}}, "Si_O_Si_bridges": 46, "oxygens_on_one_Si": 4, "O_O_bonds": 0}, "HSE06_on_that_structure": {"vacuum_step_hafnia_less_silica_eV": -1.609, "slab_gap_eV": 5.115}, "structure_from_the_learned_potentials": {"cell_angstrom": [10.5, 10.5, 29.0], "elements": "O O Si O Si O Si O O O O Si O Si O O Si O O O O O O Si O O O O Si O O O Si Si Si O O Si O O Si O Si O O Si Si O O Si O Si Si O Si Si O O O O O O O O O O O Si O O Si Si O O Hf Hf O O O Hf Hf O O O O Hf Hf O Hf O Hf Hf O O O O O O O Hf Hf O O O O O O O O O Hf Hf O O O Hf Hf O O Hf O Hf O O O O Hf O Hf Hf O Hf Hf O O O O O Hf O Hf O O O O Ga O O Al Ga Ga O O O O O O Ga O Al Ga Ga O O", "tags": "00001100111011010101000000110000100001011011001110101111010001100100101011122122111212212221211121221111211112211212122221222111222112221212122111111111111111111111", "positions_angstrom": [[2.664, 7.051, 7.666], [5.564, 3.476, 8.137], [6.219, 0.589, 7.167], [2.446, 10.055, 9.077], [4.154, 4.058, 12.013], [7.087, 9.913, 10.608], [6.163, 3.412, 6.637], [1.375, 8.033, 5.633], [1.716, 8.656, 13.822], [6.604, 6.543, 10.239], [10.26, 7.62, 12.416], [8.824, 4.387, 7.455], [2.542, 3.992, 12.298], [6.124, 1.867, 12.358], [7.292, 1.156, 8.279], [0.468, 5.27, 11.375], [5.41, 6.345, 6.143], [4.015, 7.046, 10.04], [6.736, 7.254, 5.834], [0.398, 10.43, 10.281], [0.376, 8.959, 7.885], [8.032, 5.595, 8.135], [9.531, 3.603, 8.695], [0.558, 3.048, 8.717], [3.46, 4.846, 8.716], [6.916, 9.828, 6.433], [4.049, 10.49, 16.231], [6.42, 1.923, 10.745], [0.179, 8.973, 6.286], [4.008, 6.889, 5.449], [3.392, 2.081, 8.738], [5.607, 4.732, 5.82], [1.114, 3.741, 11.548], [7.649, 8.38, 6.625], [3.836, 6.4, 8.593], [9.908, 4.815, 6.314], [5.872, 1.86, 6.17], [0.176, 8.892, 13.341], [5.21, 6.528, 7.742], [1.058, 7.84, 10.169], [10.255, 0.889, 11.43], [7.77, 8.082, 8.235], [5.237, 6.824, 11.095], [9.175, 6.807, 10.149], [9.162, 8.438, 5.987], [3.307, 0.58, 8.115], [7.856, 6.782, 9.218], [10.356, 10.338, 12.679], [0.313, 2.36, 12.096], [0.934, 4.253, 6.209], [2.498, 1.903, 14.632], [4.21, 3.451, 9.001], [7.438, 0.913, 9.97], [5.685, 0.303, 12.632], [1.049, 9.28, 9.343], [6.443, 9.444, 12.08], [0.987, 2.714, 5.587], [4.48, 3.528, 10.555], [1.383, 4.032, 7.738], [1.86, 5.415, 5.576], [4.829, 0.07, 7.863], [1.359, 3.15, 10.073], [8.894, 1.289, 10.623], [2.594, 0.757, 6.66], [7.766, 3.491, 6.655], [7.436, 2.279, 13.185], [0.278, 0.039, 5.78], [2.464, 6.873, 6.046], [5.368, 8.232, 11.863], [0.528, 1.597, 7.969], [0.036, 6.846, 11.013], [1.073, 1.298, 6.439], [5.322, 8.658, 17.961], [1.001, 0.236, 16.297], [8.545, 5.227, 19.327], [2.454, 8.772, 23.13], [0.984, 8.776, 21.736], [9.577, 5.607, 17.612], [8.955, 8.784, 21.529], [2.456, 1.771, 23.129], [8.856, 8.939, 19.482], [10.008, 0.109, 19.907], [7.697, 7.264, 19.567], [1.309, 0.024, 23.551], [8.111, 6.495, 15.068], [2.455, 5.269, 23.127], [10.372, 3.522, 22.014], [1.658, 3.599, 16.612], [7.709, 5.274, 23.114], [3.753, 7.021, 23.5], [5.118, 7.023, 22.024], [3.894, 1.69, 19.425], [3.752, 0.022, 23.505], [2.068, 8.219, 16.744], [7.268, 3.847, 16.204], [7.464, 8.858, 13.169], [8.955, 1.773, 21.532], [8.102, 1.118, 16.99], [0.987, 5.271, 21.731], [5.116, 0.023, 22.027], [3.317, 5.196, 19.468], [4.8, 5.574, 12.087], [9.943, 8.71, 17.756], [4.806, 6.897, 19.894], [3.701, 8.777, 21.544], [4.854, 3.608, 19.809], [10.165, 7.044, 19.876], [2.783, 10.397, 18.601], [9.747, 8.783, 14.709], [6.23, 8.774, 21.731], [5.119, 3.522, 22.024], [0.749, 7.092, 18.215], [7.626, 3.34, 18.999], [6.233, 1.771, 21.737], [10.042, 3.614, 19.811], [10.374, 7.023, 22.013], [3.827, 8.818, 19.44], [9.006, 7.026, 23.482], [6.562, 0.021, 23.549], [7.708, 8.774, 23.116], [8.958, 5.275, 21.529], [7.931, 2.262, 15.092], [1.308, 3.523, 23.551], [9.004, 0.026, 23.492], [3.705, 1.77, 21.543], [9.632, 3.62, 15.177], [9.482, 10.148, 16.3], [10.314, 2.119, 17.701], [7.71, 1.772, 23.12], [10.37, 0.026, 22.017], [3.753, 3.518, 23.5], [6.224, 10.492, 17.081], [8.887, 1.716, 19.072], [6.233, 5.274, 21.73], [6.563, 3.526, 23.545], [1.311, 7.02, 23.545], [4.518, 3.304, 16.058], [9.003, 3.524, 23.485], [0.763, 2.179, 15.497], [3.704, 5.269, 21.544], [5.877, 3.731, 17.696], [0.986, 1.774, 21.735], [6.564, 7.025, 23.544], [7.557, 10.312, 18.899], [2.868, 5.873, 14.998], [0.874, 3.501, 18.403], [2.458, 3.115, 19.303], [1.531, 5.278, 18.499], [8.016, 8.141, 14.654], [6.148, 7.132, 18.606], [3.181, 4.553, 16.194], [4.22, 5.161, 17.698], [6.794, 5.51, 18.143], [4.867, 10.484, 20.028], [5.384, 1.699, 18.054], [2.376, 7.412, 19.35], [9.568, 1.08, 14.88], [8.731, 5.083, 15.952], [6.092, 1.227, 15.394], [2.473, 10.007, 16.879], [2.268, 7.505, 15.062], [4.213, 1.629, 15.263], [4.931, 2.899, 12.894], [7.562, 9.229, 16.035]]}, "structure_after_r2SCAN": {"cell_angstrom": [10.5, 10.5, 29.0], "elements": "O O Si O Si O Si O O O O Si O Si O O Si O O O O O O Si O O O O Si O O O Si Si Si O O Si O O Si O Si O O Si Si O O Si O Si Si O Si Si O O O O O O O O O O O Si O O Si Si O O Hf Hf O O O Hf Hf O O O O Hf Hf O Hf O Hf Hf O O O O O O O Hf Hf O O O O O O O O O Hf Hf O O O Hf Hf O O Hf O Hf O O O O Hf O Hf Hf O Hf Hf O O O O O Hf O Hf O O O O Ga O O Al Ga Ga O O O O O O Ga O Al Ga Ga O O", "tags": "00001100111011010101000000110000100001011011001110101111010001100100101011122122111212212221211121221111211112211212122221222111222112221212122111111111111111111111", "positions_angstrom": [[2.664, 7.051, 7.666], [5.564, 3.476, 8.137], [6.219, 0.589, 7.167], [2.446, 10.055, 9.077], [4.098, 4.146, 11.996], [7.032, 9.992, 10.557], [6.163, 3.412, 6.637], [1.375, 8.033, 5.633], [1.614, 8.987, 13.726], [6.58, 6.569, 10.231], [10.196, 7.73, 12.441], [8.824, 4.387, 7.455], [2.492, 4.122, 12.259], [6.058, 1.971, 12.302], [7.292, 1.156, 8.279], [0.42, 5.367, 11.363], [5.41, 6.345, 6.143], [3.998, 7.074, 10.03], [6.736, 7.254, 5.834], [0.376, 10.543, 10.254], [0.376, 8.959, 7.885], [8.032, 5.595, 8.135], [9.531, 3.603, 8.695], [0.558, 3.048, 8.717], [3.46, 4.846, 8.716], [6.916, 9.828, 6.433], [3.937, 10.947, 16.085], [6.351, 1.991, 10.688], [0.179, 8.973, 6.286], [4.008, 6.889, 5.449], [3.392, 2.081, 8.738], [5.607, 4.732, 5.82], [1.064, 3.846, 11.519], [7.649, 8.38, 6.625], [3.836, 6.4, 8.593], [9.908, 4.815, 6.314], [5.872, 1.86, 6.17], [0.053, 9.071, 13.295], [5.21, 6.528, 7.742], [1.006, 7.937, 10.208], [10.186, 1.013, 11.376], [7.77, 8.082, 8.235], [5.223, 6.882, 11.084], [9.133, 6.864, 10.17], [9.162, 8.438, 5.987], [3.307, 0.58, 8.115], [7.839, 6.787, 9.216], [10.17, 10.481, 12.618], [0.234, 2.484, 12.055], [0.934, 4.253, 6.209], [2.37, 2.337, 14.558], [4.21, 3.451, 9.001], [7.391, 0.985, 9.943], [5.629, 0.411, 12.584], [1.016, 9.349, 9.347], [6.384, 9.559, 12.02], [0.987, 2.714, 5.587], [4.448, 3.574, 10.561], [1.383, 4.032, 7.738], [1.86, 5.415, 5.576], [4.829, 0.07, 7.863], [1.355, 3.209, 10.069], [8.838, 1.402, 10.565], [2.594, 0.757, 6.66], [7.766, 3.491, 6.655], [7.358, 2.508, 13.064], [0.278, 0.039, 5.78], [2.464, 6.873, 6.046], [5.346, 8.308, 11.831], [0.528, 1.597, 7.969], [-0.018, 6.942, 11.04], [1.073, 1.298, 6.439], [5.165, 9.124, 17.841], [0.868, 0.665, 16.212], [8.388, 5.698, 19.224], [2.272, 9.268, 23.018], [0.801, 9.271, 21.624], [9.44, 6.034, 17.519], [8.772, 9.279, 21.417], [2.274, 2.266, 23.017], [8.688, 9.406, 19.372], [9.829, 0.59, 19.792], [7.528, 7.738, 19.447], [1.126, 0.519, 23.438], [7.915, 6.826, 15.034], [2.273, 5.764, 23.015], [10.19, 4.017, 21.902], [1.529, 4.029, 16.522], [7.526, 5.77, 23.002], [3.571, 7.517, 23.387], [4.936, 7.519, 21.912], [3.75, 2.172, 19.305], [3.57, 0.517, 23.393], [1.982, 8.686, 16.662], [7.152, 4.228, 16.109], [7.44, 9.055, 13.097], [8.773, 2.269, 21.42], [7.994, 1.53, 16.868], [0.804, 5.767, 21.619], [4.934, 0.518, 21.914], [3.175, 5.659, 19.355], [4.786, 5.638, 12.085], [9.807, 9.167, 17.668], [4.646, 7.385, 19.773], [3.518, 9.272, 21.432], [4.701, 4.087, 19.694], [10.003, 7.526, 19.769], [2.658, 10.887, 18.459], [9.659, 9.04, 14.692], [6.048, 9.27, 21.618], [4.937, 4.018, 21.911], [0.613, 7.569, 18.132], [7.483, 3.804, 18.883], [6.05, 2.267, 21.625], [9.89, 4.105, 19.706], [10.191, 7.519, 21.9], [3.672, 9.304, 19.322], [8.823, 7.522, 23.37], [6.38, 0.516, 23.436], [7.525, 9.27, 23.003], [8.776, 5.77, 21.417], [7.83, 2.65, 14.978], [1.126, 4.019, 23.438], [8.821, 0.521, 23.38], [3.522, 2.265, 21.431], [9.514, 4.02, 15.06], [9.37, 10.538, 16.169], [10.173, 2.593, 17.594], [7.528, 2.267, 23.008], [10.188, 0.521, 21.905], [3.57, 4.014, 23.387], [6.082, 10.938, 16.972], [8.728, 2.171, 18.928], [6.05, 5.77, 21.617], [6.381, 4.022, 23.433], [1.128, 7.516, 23.433], [4.405, 3.753, 15.931], [8.821, 4.02, 23.373], [0.637, 2.601, 15.42], [3.522, 5.764, 21.431], [5.741, 4.186, 17.574], [0.804, 2.27, 21.622], [6.382, 7.52, 23.431], [7.39, 10.772, 18.786], [2.71, 6.273, 14.903], [0.719, 3.984, 18.298], [2.306, 3.592, 19.197], [1.389, 5.756, 18.394], [7.902, 8.466, 14.645], [5.982, 7.59, 18.48], [3.048, 4.97, 16.1], [4.074, 5.626, 17.582], [6.645, 5.969, 18.033], [4.7, 10.968, 19.914], [5.255, 2.16, 17.944], [2.209, 7.911, 19.265], [9.459, 1.464, 14.762], [8.611, 5.447, 15.89], [5.989, 1.657, 15.284], [2.37, 10.478, 16.746], [2.214, 7.926, 15.016], [4.12, 2.091, 15.099], [4.821, 2.951, 12.893], [7.433, 9.638, 15.935]]}, "run_times": ["melt and quench of 2 cells with the learned potential PET-MAD, 64 runs (164 atoms): 2,758 to 4,999 s each on 4 vCPUs (AMD EPYC, Intel Xeon).", "r²SCAN relaxation, 128 runs (164 atoms): 114 to 558 s each on 16 vCPUs (AMD EPYC, Intel Xeon).", "HSE06 single point, 4 runs (164 atoms): 427 to 525 s each on 16 vCPUs (AMD EPYC)."]}